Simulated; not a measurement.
{"formula": "La2GaAlO6", "space_group": "C2/m", "property": "lattice thermal conductivity", "of": {"temperature_K": 600}, "method": {"name": "the phonons' Boltzmann equation with three-phonon, four-phonon and isotope scattering, and wave-like tunnelling between branches, on forces from r²SCAN", "program": "The DFT code, phono3py 4.13 and FourPhonon 1.3, with our own scripts for the force constants", "known_error": "In our test of r²SCAN near 300 K on 7 crystals with such strongly damped phonons, it was typically a factor of 1.4 from the measured value, and mostly too low."}, "notes": ["Ga and Al are ordered here on sites with like surroundings, over which a real sample may mix them at random. The conductivity is the ordered model's. Scattering by disorder is left out, so the disordered alloy's may be several times lower, above all where it mixes unlike masses.", "The conductivity is a mean over directions, for the perfect lattice as it is at 0 K, whether or not that survives to this temperature.", "The force constants were fitted to the forces in 142 randomly displaced supercells, with Born charges found by perturbation theory with r²SCAN.", "The strongest bonds set the cubic forces' share, which says little of a loosely held atom.", "The carriers' medians are weighted by the heat that each mode carries, and that of the free path needn't be the product of the other two. These medians follow whichever modes still carry the heat, so more scattering can raise them.", "Branches are counted from the lowest at each wavevector.", "The phonons' mesh has 810 wavevectors, and a listed mode's share of the heat is that of all its equivalent wavevectors together. The modes nearest Γ also stand for the longer waves that the mesh misses, so their shares, and those of the lowest frequencies, depend on the mesh. The four-phonon rates are sampled at random, so the lifetime and share of a mode that is scattered mostly that way can be far off.", "Tunnelling between branches is in the conductivity, and is left out of the shares of the heat and of the medians.", "An element's sites are numbered in the order in which the structure lists them.", "Wavevectors q are in the reciprocal axes of the conventional cell.", "The remaining notes are on the crystal's structure and ground state.", "The gap in r²SCAN is typically 20 to 30% too narrow, by our tests."], "caution": "Some of these results are doubtful; see the notes after them.", "structure": {"cell": {"a": 9.402, "b": 5.424, "c": 5.46, "beta": 125.44}, "sites": [["La", "4i", 0.2499, 0, 0.747], ["Ga", "2a", 0, 0, 0], ["Al", "2d", 0, 0.5, 0.5], ["O", "4i", 0.2546, 0, 0.1967], ["O", "8j", 0.0304, 0.2542, 0.2853]], "relaxed_in": "r²SCAN", "starting_structure": "a calculated one from the Alexandria database"}, "values": {"conductivity_W_per_m_K": 2.9, "conductivity_by_axis_W_per_m_K": {"a": 2.7, "b": 3.1, "c": 3.2}, "principal_conductivities_W_per_m_K": [2.4, 3.1, 3.2], "isotopically_pure_conductivity_W_per_m_K": 2.9, "conductivity_in_100_nm_grains_W_per_m_K": 2.7, "conductivity_by_axis_within_one_100_nm_grain_W_per_m_K": {"a": 2.5, "b": 2.9, "c": 2.9}, "frequency_below_which_heat_is_carried_in_100_nm_grains_cm-1": {"50%": 123, "90%": 512}, "percent_of_heat_by_the_lowest_three_branches_in_100_nm_grains": 47, "lattice_thermal_diffusivity_mm2_per_s": 0.85, "isochoric_heat_capacity_MJ_per_m3_K": 3.41, "heat_carriers": {"median_free_path_nm": 1.9, "median_speed_km_per_s": 3.1, "median_lifetime_ps": 0.92, "percent_of_heat_capacity_that_carries_half_the_heat": 3.2}, "frequency_below_which_heat_is_carried_cm-1": {"50%": 95, "90%": 503}, "percent_of_heat_by_frequency_cm-1": {"0 to 100": 51, "100 to 200": 13, "200 to 300": 11, "300 to 400": 7, "400 to 500": 7, "500 to 600": 9, "over 600": 1}, "percent_of_heat_by_branch": {"1": 16, "2": 22, "3": 15, "4": 2, "5": 1, "6": 2, "7 to 30": 42}, "modes_that_carry_the_most_heat": [{"branch": 3, "at": "q = (1/5, 0, −1/9)", "equivalent_wavevectors": 2, "frequency_cm-1": 56, "speed_km_per_s": 6.8, "lifetime_ps": 9.4, "percent_of_heat": 3.6}, {"branch": 3, "at": "q = (0, 0, 1/9)", "equivalent_wavevectors": 2, "frequency_cm-1": 59, "speed_km_per_s": 6.6, "lifetime_ps": 6.9, "percent_of_heat": 2.6}, {"branch": 2, "at": "q = (1/5, 1/9, −1/9)", "equivalent_wavevectors": 4, "frequency_cm-1": 44, "speed_km_per_s": 3.9, "lifetime_ps": 9.1, "percent_of_heat": 1.9}, {"branch": 3, "at": "q = (0, 1/9, 0)", "equivalent_wavevectors": 2, "frequency_cm-1": 49, "speed_km_per_s": 6.9, "lifetime_ps": 5.5, "percent_of_heat": 1.9}, {"branch": 2, "at": "q = (1/5, 0, −1/9)", "equivalent_wavevectors": 2, "frequency_cm-1": 30, "speed_km_per_s": 3.8, "lifetime_ps": 14, "percent_of_heat": 1.7}, {"branch": 2, "at": "q = (0, 0, 1/9)", "equivalent_wavevectors": 2, "frequency_cm-1": 31, "speed_km_per_s": 3.6, "lifetime_ps": 15, "percent_of_heat": 1.6}, {"branch": 2, "at": "q = (0, 1/9, 1/9)", "equivalent_wavevectors": 4, "frequency_cm-1": 45, "speed_km_per_s": 3.8, "lifetime_ps": 7.3, "percent_of_heat": 1.5}, {"branch": 2, "at": "q = (1/5, 0, 0)", "equivalent_wavevectors": 2, "frequency_cm-1": 37, "speed_km_per_s": 4.0, "lifetime_ps": 10, "percent_of_heat": 1.5}], "heat_capacity_weighted_anharmonic_linewidth_percent_of_frequency": 6.8, "cubic_forces_at_classical_thermal_displacements_percent_of_harmonic": 18, "four_phonon_percent_of_heat_carrying_phonons_scattering": 18, "tunnelling_percent_of_conductivity": 28}, "ground_state": {"method": "r²SCAN", "program": "dft", "energy_above_hull_meV_per_atom": 4, "magnetic_order": "none"}, "notes_on_the_results": {"notes": ["The direction of the lowest principal value lies 3° from the normal to b and c.", "The conductivity would be 19% higher without four-phonon scattering, and 1% lower in the relaxation-time approximation.", "Our own correction for the longest sound waves, which phono3py's mesh samples poorly, gives 8% of the conductivity.", "The grains' walls are taken to scatter every phonon. The conductivity in grains includes 0.81 W/(m K) of tunnelling, which was calculated again with the walls' scattering added to the modes' widths. The values by axis within one grain include tunnelling.", "Tunnelling isn't calculated again for the mean values without four-phonon scattering and with one isotope of each element, but is held at 0.81 W/(m K).", "By the fitted force constants, the lowest optical mode at Γ is 40 cm⁻¹, with 100% of its kinetic energy on O (100% on O2); and the lowest mode of the waves that double the cell, at the zone-boundary point q = (1, 0, 0), is 34 cm⁻¹, moving the atoms mostly along b, with 59% of its kinetic energy on La and 41% on O (40% on O2). Under 40 cm⁻¹ the fit can be off by tens of cm⁻¹, and can hide a weak instability. A mode can be low because its atoms are heavy, so these shares needn't show which atom is held most loosely.", "At 600 K its phonons are strongly damped. Heat then also shifts their frequencies, which is left out, and can change the value by a third or more.", "A separate calculation of its harmonic spectrum, by frozen waves, found no imaginary mode at its own wavevectors.", "The remaining notes are on the crystal's structure and ground state.", "The crystal's relaxation began in space group P2_1/c with 20 atoms in the primitive cell, and ended within 0.03 Å of the higher symmetry of space group C2/m."]}, "run_times": {"this_property": ["Drawing of randomly displaced supercells: 2 s on 4 vCPUs (AMD EPYC).", "r²SCAN single point, 144 runs: from 10 s (30 atoms, 9 k-points) to 32 s (50 atoms, 9 k-points) on 4 vCPUs, summing to 48 min.", "r²SCAN single point, 2 runs (50 atoms, 12 k-points): 12 s each on 16 vCPUs (AMD EPYC).", "r²SCAN DFPT permittivity and Born charges with their ground state (10 atoms, 72 k-points, further k-points of its own for the field's response): 12 s on 16 vCPUs (AMD EPYC).", "phono3py and FourPhonon, phonon Boltzmann transport with three-phonon scattering and randomly sampled four-phonon processes, after a fit of force constants to given forces (10 atoms, 810 three-phonon q-points): 5.7 min on 16 vCPUs (AMD EPYC).", "Together these used 4.9 vCPU-hours."]}}